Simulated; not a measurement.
{"formula": "Ti2CrB2", "space_group": "P4/mbm", "property": "Bader charges", "method": {"name": "r²SCAN, with Bader's analysis of the density", "program": "our DFT code", "known_error": "In our tests on over 100 crystals, our DFT code's and VASP's mean charges of an element differed by 0.01 e in the median, and by about 0.3 e at most, in perchlorates, where our DFT code's match a calculation with all the electrons."}, "notes": ["A Bader charge is not an oxidation state: in a salt it's usually smaller, and in an alloy it also counts how the atoms share the space.", "Our own script averages the atoms' charges, and gives any maximum of the density on a bond between two like atoms of a non-metal or metalloid to those atoms.", "Electrons between the atoms, as in an electride, count as an atom's unless the density has a maximum there.", "The remaining notes are on the crystal's structure and ground state.", "r²SCAN puts the magnetic metals Cr, Fe and Co too low in energy beside many of their compounds, so one that has been made can seem unstable, most of all where that element is among its competing phases.", "r²SCAN can give a metal moments that are too large, or that the real one lacks, and can choose the wrong order."], "structure": {"cell": {"a": 5.84, "c": 3.152}, "sites": [["Ti", "4g", 0.181, 0.681, 0], ["Cr", "2b", 0, 0, 0.5], ["B", "4h", 0.3909, 0.8909, 0.5]], "relaxed_in": "r²SCAN", "starting_structure": "a calculated one, made by putting other elements into a structure from the Materials Project or the Crystallography Open Database and relaxing it with the learned potential PET-OMat"}, "values": {"mean_charges_e": {"Ti": 1.42, "Cr": 0.06, "B": -1.45}, "mean_basin_volumes_Å3": {"Ti": 8.9, "Cr": 12.8, "B": 11.6}}, "ground_state": {"method": "r²SCAN", "program": "our DFT code", "energy_above_hull_meV_per_atom": 42, "magnetic_order": "antiferromagnetic"}, "run_times": {"this_property": ["Our DFT code, r²SCAN single point with Bader charges (20 atoms, 392 k-points, spin-polarised): 30 s on 16 vCPUs (AMD EPYC)."]}}